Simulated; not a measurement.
{"material": "amorphous In₇₃Sn₂₇ oxide", "nominal_atomic_percent": {"In": 27.7, "O": 62.05, "Sn": 10.25}, "how_its_cells_were_made": "The learned potential PET-MAD-S 1.6 cooled 6 melts of about 101 atoms (starting temperature 3600 to 3900 K) at 78 to 260 K/ps, with its pressure corrected to DFT's, to 45% of their starting temperature, and then to 300 K in a few ps. VASP, in r²SCAN+rVV10 without spin, then relaxed each glass's atoms and volume at 0 K. Springs kept the hot anions from pairing. So fast a quench leaves more disorder than a real glass has, and the composition may really crystallise or unmix.", "cell": "Number 4 of 6. One cell's values scatter about the glass's.", "atoms_in_the_cell": {"In": 28, "O": 62, "Sn": 10}, "structure": {"method": "A learned potential's quench, last relaxed in r²SCAN+rVV10 by our DFT code.", "cubic_cell_side_angstrom": 10.943, "positions_angstrom": {"In": [[2.2, 5.42, 7.31], [4.27, 2.93, 10.88], [9.06, 1.68, 0.47], [3.26, 6.12, 10.63], [6.9, 0.67, 8.73], [7.62, 7.01, 4.16], [10.82, 7.79, 4.75], [1.43, 8.74, 2.03], [1.32, 8.41, 7.61], [9.49, 0.15, 3.43], [1.83, 10.45, 5.01], [7.81, 9.35, 6.37], [5.54, 5.91, 1.97], [4.95, 5.36, 5.39], [8.67, 8.13, 1.42], [8.2, 6.17, 7.3], [10.34, 3.51, 5.31], [6.56, 0.26, 1.7], [9.85, 3.3, 8.32], [2.64, 5.46, 3.03], [3.59, 0.45, 7.74], [7.62, 4.61, 10.62], [5.03, 8.77, 3.35], [3.66, 0.46, 2.5], [4.85, 8.44, 6.93], [10.81, 0.39, 7.36], [1.08, 0.48, 10.59], [3.73, 9.5, 10.77]], "O": [[1.85, 6.84, 9.03], [7.88, 8.76, 10.48], [3.91, 6.6, 6.74], [8.68, 10.36, 8.02], [10.64, 8.41, 0.31], [8.87, 7.59, 5.75], [4.91, 1.71, 1.43], [6.91, 2.07, 7.18], [10.59, 1.81, 4.14], [1.81, 1.06, 6.53], [0.56, 2.19, 9.36], [9.31, 6.03, 0.63], [3.6, 4.14, 4.36], [5.35, 6.64, 10.88], [8.51, 2.96, 9.82], [0.2, 9.62, 6.13], [1.06, 5.59, 0.63], [10.92, 4.84, 9.25], [2.06, 2.39, 0.86], [8.08, 0.02, 5.08], [7.79, 6.13, 9.33], [10.04, 7.63, 8.62], [9.47, 7.06, 3.13], [3.03, 9.52, 6.79], [0.93, 4.2, 3.23], [0.58, 9.96, 8.81], [9.81, 2.0, 6.77], [2.2, 10.5, 1.17], [5.72, 4.07, 9.79], [10.45, 3.45, 1.11], [2.8, 7.86, 0.7], [3.02, 9.55, 3.58], [7.22, 0.71, 10.72], [5.0, 9.78, 1.44], [6.34, 2.73, 4.59], [8.27, 9.99, 2.2], [4.27, 6.75, 3.51], [9.48, 4.7, 6.78], [1.06, 6.89, 6.22], [6.87, 4.32, 1.53], [1.3, 3.87, 6.17], [3.81, 4.84, 1.35], [4.88, 8.78, 9.14], [2.3, 1.51, 3.77], [4.29, 1.35, 5.91], [2.85, 4.21, 9.75], [1.03, 6.84, 3.04], [3.82, 3.85, 7.02], [6.88, 7.86, 7.64], [8.05, 1.79, 2.37], [6.41, 5.0, 6.9], [5.53, 10.94, 3.7], [4.87, 1.75, 8.91], [9.94, 0.24, 10.26], [9.22, 4.4, 3.65], [2.92, 0.06, 9.63], [10.72, 0.81, 1.66], [5.95, 10.47, 7.01], [6.76, 7.61, 2.33], [0.18, 9.58, 3.56], [6.54, 5.28, 3.97], [6.13, 8.29, 5.12]], "Sn": [[6.25, 0.95, 5.42], [6.48, 7.65, 9.61], [10.46, 5.37, 2.23], [2.82, 2.69, 5.53], [10.88, 6.63, 10.16], [0.78, 2.29, 2.52], [9.61, 9.39, 9.56], [1.06, 3.71, 10.58], [7.46, 3.52, 3.25], [5.59, 3.43, 7.9]]}}, "density": {"method": "The volume that VASP's r²SCAN+rVV10 gave after the learned potential's quench.", "known_error": "It was 4% from the measured density (root mean square) in 45 oxide glasses and dense films.", "g_per_cm3": 6.84}, "thermal_conductivity": {"method": "Calculated by the harmonic theory of Allen and Feldman, in r²SCAN+rVV10 without spin, by our plane-wave PAW DFT code. That relaxed the cell's atoms again at its volume, to 0.003 eV/Å, and found its force constants by perturbation theory, at 500 eV and Γ. They were interpolated to 4×4×4 wavevectors, with the long-ranged forces of the Born charges. A mode's diffusivity sums its couplings to the others by the heat flux, and we gave that sum's delta function a Gaussian's standard deviation of 1 meV, which is four spacings of the lower half of the modes. The modes have Bose–Einstein statistics, and the structure is frozen at every temperature. Anharmonicity, the long free paths of sound waves, any electrons' heat and a film's interfaces are left out.", "known_error": "It usually reads low, and it failed its check on films. For about 55 bulk oxide glasses at room temperature, it gave a median 0.8 of the measured value, and 0.65 to 1.1 for eight in ten. About a quarter of those were measured as diffusivities, which we multiplied by our own heat capacities. For 19 oxide and nitride films the median was 0.8 too, but that range was 0.5 to 1.6, and it predicted the changes between one laboratory's films no better than assuming none. In–Zn and In–Ga–Zn oxides read 0.45 to 0.75, and no oxide of Hf or Zr could be checked. Other temperatures are nearly unchecked, and the cold values can be much lower still, as Si₃N₄'s was at 100 K.", "at_300_k_w_per_m_k": 0.805, "along_x_y_and_z_at_300_k_w_per_m_k": [0.759, 0.843, 0.812], "by_temperature_w_per_m_k": {"100 K": 0.45, "150 K": 0.592, "200 K": 0.691, "250 K": 0.758, "300 K": 0.805, "400 K": 0.86, "500 K": 0.89, "600 K": 0.908}}, "dielectric_response": {"method": "Perturbation theory in r²SCAN+rVV10 by our DFT code, on a shifted 2×2×2 mesh, with the ions' part from the harmonic modes at Γ. One soft mode can dominate that part in a cell.", "known_error": "These weren't themselves checked against measurements. In 356 oxide cells both constants were a median 2% above those of a method in VASP, whose static constant erred by about 25% against measured oxides. That one was 1.6 to 1.8 times too high for five of nine films with much La or Zr, and only 0.4 to 0.6 of the four highest measured constants, those of Nb₂O₅, SrTa₂O₆, LaLuO₃ and a bismuth borate.", "electronic_dielectric_constant": 4.44, "static_dielectric_constant": 17.0, "mean_born_charges_e": {"In": 3.31, "O": -2.13, "Sn": 3.97}}, "notes_on_the_results": {"remarks": ["1 of the 6 melts showed Bragg peaks at first, and ended amorphous only when cooled again, faster."]}, "run_times": ["r²SCAN+rVV10 relaxation, perturbation theory with a field and Allen–Feldman sums in our DFT code (100 atoms): 623 s on 16 vCPUs (AMD EPYC)."]}